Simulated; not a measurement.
{"formula": "Ba2SrIn2As4", "space_group": "C2/m", "property": "band gap", "method": {"name": "HSE06, without phonons or spin–orbit coupling, but for the values that name the coupling", "program": "dft"}, "notes": ["HSE06's band edges were sought on its k-mesh, at points where the ground state's bands lie at or near their edges, and where its own levels pointed to a narrower gap. So a place that symmetry doesn't fix is usually taken from those bands, and is only rough.", "Coordinates of k are in the reciprocal axes of the conventional cell."], "structure": {"cell": {"a": 16.618, "b": 4.342, "c": 7.875, "beta": 109.09}, "sites": [["Ba", "4i", 0.1242, 0, 0.5487], ["Sr", "2a", 0, 0, 0], ["In", "4i", 0.332, 0, 0.0136], ["As", "4i", 0.214, 0, 0.2047], ["As", "4i", 0.4771, 0, 0.2695]], "relaxed_in": "r²SCAN+rVV10", "starting_structure": "a calculated one from the Alexandria database"}, "values": {"band_gap_eV": 0.73, "gap_type": "indirect", "valence_top_at": "near k = (1, 0.09, 0)", "conduction_bottom_at": "zone-boundary point k = (1, 0, −0.5)", "least_direct_gap_eV": 0.8, "least_direct_gap_at": "zone-boundary point k = (1, 0, 0)", "band_gap_with_spin_orbit_eV": 0.72}, "ground_state": {"method": "r²SCAN+rVV10", "program": "dft", "energy_above_hull_meV_per_atom": 14, "band_gap_eV": 0.46, "magnetic_order": "none"}, "notes_on_the_results": {"notes": ["The gap with spin–orbit coupling is HSE06's, less the 0.01 eV that the coupling takes from the gap in r²SCAN on this structure."], "on_the_method": {"known_error": "In our tests on 27 semiconductors to which it gave under 1 eV, HSE06 missed the measured gap by 0.2 eV on average."}}, "run_times": {"this_property": ["HSE06 single point with band energies (9 atoms, 72 k-points, bands at 5 k-points): 40 s on 16 vCPUs (AMD EPYC).", "r²SCAN single point, 2 runs (9 atoms): 8 s (36 k-points) and 23 s (160 k-points) on 4 vCPUs (AMD EPYC).", "r²SCAN single point with band energies (9 atoms, 96 k-points, bands at 141 k-points): 12 s on 16 vCPUs (AMD EPYC).", "r²SCAN single point with band energies, 2 runs (9 atoms, 96 k-points): 15 s (bands at 15 k-points) and 21 s (bands at 30 k-points) on 4 vCPUs (AMD EPYC).", "r²SCAN+SOC single point with band energies (9 atoms, 60 k-points, with a search for the band edges over many further k-points): 16 s on 16 vCPUs (AMD EPYC).", "Together these used 23 vCPU-minutes.", "Of these, the runs added for a study of the band edges with spin–orbit coupling (methods run: r²SCAN, r²SCAN+SOC) used 12 vCPU-minutes.", "A calculation may also rest on runs that weren't added for it."]}}